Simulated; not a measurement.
{"formula": "La5Ag2Au5", "space_group": "C2/m", "property": "plasma frequency and Fermi velocity", "method": {"name": "r²SCAN", "program": "The DFT code and BoltzTraP2 26.3.1", "known_error": "In our tests on 28 metals, its plasma frequencies missed the measured ones by 13% in the median and were mostly too high, most of all in the magnets Fe and FeSn, at 1.7 and 2.6 times the measured."}, "notes": ["BoltzTraP2 interpolated the bands from 4004 irreducible k-points. The sums over the Fermi surface are at 300 K, without spin–orbit coupling. The plasma frequency is Drude's, unscreened. All electrons are taken to have one mean free path λ, which isn't calculated. Correlations that make electrons heavier are left out."], "values": {"plasma_frequency_eV": 2.95, "rms_fermi_velocity_1e5_m_per_s": 3.72, "resistivity_times_mean_free_path_1e-16_ohm_m2": 22.6, "lowest_plasma_frequency_eV": 2.23, "highest_plasma_frequency_eV": 3.74, "resistivity_times_mean_free_path_along_best_axis_1e-16_ohm_m2": 14.9, "resistivity_times_mean_free_path_along_worst_axis_1e-16_ohm_m2": 36.5}, "structure": {"cell": {"a": 16.669, "b": 4.329, "c": 11.71, "beta": 131.72}, "sites": [["La", "2a", 0, 0, 0], ["La", "4i", 0.0934, 0, 0.4082], ["La", "4i", 0.1984, 0, 0.8176], ["Ag", "4i", 0.36, 0, 0.7374], ["Au", "2d", 0, 0.5, 0.5], ["Au", "4i", 0.2685, 0, 0.3394], ["Au", "4i", 0.4251, 0, 0.1416]], "relaxed_in": "r²SCAN", "starting_structure": "a calculated one from the Alexandria database"}, "ground_state": {"method": "r²SCAN", "program": "dft", "energy_above_hull_meV_per_atom": 66, "magnetic_order": "none"}, "notes_on_the_results": {"notes": ["The plasma frequency is 3.74 eV along b, 2.66 at 13° from a and 2.23 at 13° from the normal to the ab plane, with a root mean square of 2.95. On their own k-mesh, these sums have 0.63 states per eV and atom at the Fermi level.", "The resistivity times λ is 14.9 × 10⁻¹⁶ Ω m² along b, 26.1 at 6° from a and 36.5 at 6° from the normal to the ab plane, with a harmonic mean of 22.6."]}, "run_times": {"this_property": ["r²SCAN single point with band energies, 13 runs (12 atoms, 160 k-points): from 38 s (bands at 85 k-points) to 2.1 min (bands at 706 k-points) on 16 vCPUs (Intel Xeon), summing to 18 min.", "BoltzTraP2, band interpolation and Boltzmann transport, 4 runs (12 atoms, 8 bands): from 3 s (85 irreducible k-points) to 10 s (1,411 irreducible k-points) on 4 vCPUs (AMD EPYC), summing to 20 s.", "BoltzTraP2, band interpolation and Boltzmann transport (12 atoms, 8 bands, 4,004 irreducible k-points): 38 s on 32 vCPUs (AMD EPYC).", "Together these used 5.2 vCPU-hours."]}}